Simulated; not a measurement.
{"material": "BaAg2As2", "space_group": "I4/mmm (139)", "method": "Plane-wave PAW DFT in our DFT code, on a perfect, fully ordered crystal, which may really be disordered, or stable only at another pressure or temperature. The main method, r²SCAN, relaxed it at 0 K within its space group, and searched its primitive cell for a lower electronic or magnetic state. Its Fermi surface is in r²SCAN, PBEsol, LAK (the meta-GGA of Lebeda, Aschebrock and Kümmel), HSE06 and r²SCAN with spin–orbit coupling, all from that structure and any moments, with no further search. Spin–orbit coupling is left out unless it's named. The interpolated bands were cut into sheets at a row of energies, for a thermal mean at 295 K, and Chambers's formula was summed over the electrons' semiclassical orbits on them, without magnetic breakdown. Except in any section on phonons, the scattering isn't calculated. Every state is assumed to have either the same mean free path λ or the same relaxation time, whose size then cancels from the weak-field Hall coefficient.", "definitions": "The Hall tensor R is that of E = (R B) × J, and is negative for electrons. Its mean is a third of its trace. The Hall density is 1/|eR|, from that mean, and counts the carriers only for a single round pocket. ρλ is the resistivity times an equal path, and its mean is that of the mean conductivity. The Hall mobility is the size of the mean R over the mean resistivity, so in an anisotropic metal it mixes directions. It's left out where the anisotropy is extreme, or puts it above the mobility for every choice of axes. The ballistic conductance is per area of the named plane. x lies along a, y in the plane of a and b, and z at right angles to both.", "tests": "Our tests, as shares of a Hall tensor's largest component (or of 0.5e-10 m³/C, if that is more), for assumed scattering: in the main method, finer meshes and sheets moved about 4,000 metals' tensors at 0 K by a median 0.3%, about one in 100 by over 10%, and the worst by 56%. Our own sum over the triangles stands in for the orbits where the usual sheets failed, where ρλ differs over tenfold between directions, or where the tensors at 0 and 295 K lie very far apart. In PBEsol, VASP with BoltzTraP2 repeated 131 cells of up to 8 atoms within a median 2.5% for equal paths and 5% for equal times, though a tenth were over about 20% off, and the worst 73%. The finer settings moved the mean transverse magnetoresistance at 100 T nm by a median 0.3% of itself and up to 20%, where it's over 0.001%. HSE06's k-mesh is twice as coarse as the others', and neither it nor the phonons' meshes were tested.", "lab_check": "Our Hall coefficients missed their lab check, which was fixed beforehand for equal paths. In 15 nonmagnetic compounds at room temperature, two of them silicides and none an aluminide, the main method's differed from the measured ones by a median 59%, with one sign wrong, and 5 of 14 elements' signs were wrong too. For equal times the compounds' differed by 57%, with no sign wrong. With the phonons' own scattering they differed by 39%, with no sign wrong, in the 14 that gave a value. Most of the measurements are of films or were read off figures, and three doubtful ones were left out. Other studies of three of our worst misses, which we looked for only afterwards, differ from those used by up to tenfold and lie nearer to ours, so these figures may overstate our errors up to twofold.", "series": ["Crystals in I4/mmm with 2 As, 1 Ba and 2 X in the primitive cell: Hall coefficients", "Crystals in I4/mmm with 2 Ag, 1 Ba and 2 X in the primitive cell: Hall coefficients"], "doubts": ["Some of these results are doubtful; see the notes after them."], "with_the_phonons'_scattering": "Its phonons weren't calculated, so its stability is unchecked too.", "Hall_coefficient_at_295_K_for_assumed_scattering_1e-10_m3_C": {"r²SCAN": {"equal_mean_free_paths": {"field along a": -8.08, "field along c": -3.92, "mean": -6.7}, "equal_relaxation_times": {"field along a": 13.1, "field along c": 1.52, "mean": 9.27}}, "PBEsol": {"equal_mean_free_paths": {"field along a": -3.07, "field along c": 4.73, "mean": -0.473}, "equal_relaxation_times": {"field along a": 10.9, "field along c": 5.14, "mean": 9.01}}, "LAK": {"equal_mean_free_paths": {"field along a": -8.46, "field along c": -6.63, "mean": -7.85}, "equal_relaxation_times": {"field along a": 27.5, "field along c": 2.53, "mean": 19.2}}, "HSE06": {"equal_mean_free_paths": {"field along a": -8.1, "field along c": -9.9, "mean": -8.7}, "equal_relaxation_times": {"field along a": 30.0, "field along c": 0.392, "mean": 20.2}}, "r²SCAN with spin–orbit coupling": {"equal_mean_free_paths": {"field along a": -8.7, "field along c": -4.54, "mean": -7.32}, "equal_relaxation_times": {"field along a": 11.8, "field along c": 1.15, "mean": 8.23}}}, "its_mean_for_equal_paths": {"sign": "All 5 methods with a value have it negative, though they share that assumption.", "range_across_methods_1e-10_m3_C": 8.23, "as_percent_of_their_mean_size": 130.0, "equal_times_give_the_opposite_sign_in": ["r²SCAN", "PBEsol", "LAK", "HSE06", "r²SCAN with spin–orbit coupling"]}, "by_band_in_r²SCAN_for_equal_paths": {"about": "The bands near the Fermi level, upwards in energy, but for those with next to no part. Two that a screw axis sticks together on a face of the zone count as one.", "bands": [{"percent_of_the_conductivity": 0.7, "part_of_the_mean_Hall_coefficient_1e-10_m3_C": 1.17}, {"percent_of_the_conductivity": 45.1, "part_of_the_mean_Hall_coefficient_1e-10_m3_C": 10.2}, {"percent_of_the_conductivity": 54.2, "part_of_the_mean_Hall_coefficient_1e-10_m3_C": -18.1}]}, "magnetoresistance": {"about": "The rise of the resistivity in a field, in % and to no finer than 0.001, for equal paths. It depends only on the field times the path. A mean is over fields and currents along x, y and z. These values have no lab check.", "transverse_mean": {"r²SCAN": {"100 T nm": 2.0, "1000 T nm": 68.0}, "PBEsol": {"100 T nm": 2.4, "1000 T nm": 58.0}, "LAK": {"100 T nm": 2.1, "1000 T nm": 80.0}, "HSE06": {"100 T nm": 2.1, "1000 T nm": 81.0}, "r²SCAN with spin–orbit coupling": {"100 T nm": 1.9, "1000 T nm": 67.0}}, "longitudinal_mean": {"r²SCAN": {"100 T nm": 0.43, "1000 T nm": 8.0}, "PBEsol": {"100 T nm": 0.81, "1000 T nm": 8.6}, "LAK": {"100 T nm": 0.42, "1000 T nm": 7.3}, "HSE06": {"100 T nm": 0.39, "1000 T nm": 6.5}, "r²SCAN with spin–orbit coupling": {"100 T nm": 0.4, "1000 T nm": 7.7}}, "in_r²SCAN_at_100_T_nm": {"field along x": {"current along x": 0.49, "current along y": 2.7, "current along z": 2.2}, "field along y": {"current along x": 2.7, "current along y": 0.49, "current along z": 2.2}, "field along z": {"current along x": 1.1, "current along y": 1.1, "current along z": 0.3}}}, "Fermi_surface": {"r²SCAN": {"rho_lambda_1e-16_ohm_m2": {"along a": 50.9, "along c": 26.5, "mean": 39.0}, "mean_speed_1e5_m_s": 4.69, "ballistic_conductance_1e15_S_m2": {"(001)": 0.248, "(100)": 0.16, "(110)": 0.17, "(101)": 0.172, "(111)": 0.175}}, "PBEsol": {"rho_lambda_1e-16_ohm_m2": {"along a": 40.2, "along c": 17.3, "mean": 27.9}, "mean_speed_1e5_m_s": 4.7, "ballistic_conductance_1e15_S_m2": {"(001)": 0.362, "(100)": 0.21, "(110)": 0.221, "(101)": 0.236, "(111)": 0.232}}, "LAK": {"rho_lambda_1e-16_ohm_m2": {"along a": 71.0, "along c": 37.4, "mean": 54.6}, "mean_speed_1e5_m_s": 4.36, "ballistic_conductance_1e15_S_m2": {"(001)": 0.175, "(100)": 0.113, "(110)": 0.122, "(101)": 0.122, "(111)": 0.125}}, "HSE06": {"rho_lambda_1e-16_ohm_m2": {"along a": 73.1, "along c": 44.0, "mean": 59.9}, "mean_speed_1e5_m_s": 4.95, "ballistic_conductance_1e15_S_m2": {"(001)": 0.153, "(100)": 0.107, "(110)": 0.116, "(101)": 0.114, "(111)": 0.118}}, "r²SCAN with spin–orbit coupling": {"rho_lambda_1e-16_ohm_m2": {"along a": 51.1, "along c": 26.9, "mean": 39.3}, "mean_speed_1e5_m_s": 4.62, "ballistic_conductance_1e15_S_m2": {"(001)": 0.245, "(100)": 0.159, "(110)": 0.169, "(101)": 0.17, "(111)": 0.173}}}, "at_0_K": {"Hall_coefficient_1e-10_m3_C": {"r²SCAN": {"equal_mean_free_paths": {"field along a": -9.76, "field along c": -5.15, "mean": -8.22}, "equal_relaxation_times": {"field along a": 13.1, "field along c": 0.979, "mean": 9.06}}, "LAK": {"equal_mean_free_paths": {"field along a": -11.8, "field along c": -9.74, "mean": -11.1}, "equal_relaxation_times": {"field along a": 29.2, "field along c": 1.75, "mean": 20.0}}, "HSE06": {"equal_mean_free_paths": {"field along a": -10.9, "field along c": -12.7, "mean": -11.5}, "equal_relaxation_times": {"field along a": 31.8, "field along c": -0.132, "mean": 21.1}}}, "largest_change_of_a_component_with_finer_meshes_and_sheets_in_r²SCAN": {"equal_mean_free_paths": {"1e-10_m3_C": 0.051, "percent_of_the_largest_component": 0.5}, "equal_relaxation_times": {"1e-10_m3_C": 0.01, "percent_of_the_largest_component": 0.1}}}, "copper_calculated_likewise": {"Hall_coefficient_at_295_K_1e-10_m3_C": {"with_the_phonons'_scattering": {"r²SCAN": -0.399, "PBEsol": -0.389, "RPBE": -0.477}, "equal_mean_free_paths": {"r²SCAN": -0.357, "PBEsol": -0.358, "LAK": -0.35, "HSE06": -0.375}, "equal_relaxation_times": {"r²SCAN": -0.452, "PBEsol": -0.453, "LAK": -0.444, "HSE06": -0.472}}, "transverse_magnetoresistance_at_100_T_nm_percent": {"r²SCAN": 0.027, "PBEsol": 0.027, "LAK": 0.027, "HSE06": 0.028}}, "structure_in_r²SCAN": {"conventional_cell": {"lengths_A": [4.5777, 4.5777, 11.2352], "angles_deg": [90.0, 90.0, 90.0]}, "primitive_vectors_A": [[-2.2889, 2.2889, 5.6176], [2.2889, -2.2889, 5.6176], [2.2889, 2.2889, -5.6176]], "fractional_sites": [["Ba", 0.0, 0.0, 0.0], ["Ag", 0.75, 0.25, 0.5], ["Ag", 0.25, 0.75, 0.5], ["As", 0.3844, 0.3844, 0.0], ["As", 0.6156, 0.6156, 0.0]]}, "notes_on_the_results": {"doubts": ["The mean Hall coefficient's sign depends on the scattering: r²SCAN's for equal paths is the opposite of that for equal times, and so may be wrong.", "In r²SCAN its bands' parts of the mean Hall coefficient for equal paths nearly cancel, so unequal scattering could change even its sign."]}, "run_times": ["r²SCAN relaxation of the crystal, with a search for lower electronic states, in our DFT code (5 atoms): 278 s on 32 vCPUs (Intel Xeon).", "r²SCAN Fermi sheets at 295 K, with their orbits in a magnetic field, in our DFT code (5 atoms): 121 s on 16 vCPUs (AMD EPYC 9755).", "r²SCAN Fermi sheets at 0 K, with their orbits in a magnetic field, in our DFT code, 2 runs (5 atoms): 15 to 31 s each on 16 vCPUs (AMD EPYC).", "PBEsol Fermi sheets at 295 K, with their orbits in a magnetic field, in our DFT code (5 atoms): 271 s on 16 vCPUs (Intel Xeon).", "LAK Fermi sheets at 295 K, with their orbits in a magnetic field, in our DFT code (5 atoms): 43 s on 16 vCPUs (AMD EPYC).", "LAK Fermi sheets at 0 K, with their orbits in a magnetic field, in our DFT code (5 atoms): 28 s on 16 vCPUs (AMD EPYC).", "HSE06 Fermi sheets at 295 K, with their orbits in a magnetic field, in our DFT code (5 atoms): 62 s on 16 vCPUs (Intel Xeon).", "HSE06 Fermi sheets at 0 K, with their orbits in a magnetic field, in our DFT code (5 atoms): 85 s on 16 vCPUs (Intel Xeon).", "r²SCAN with spin–orbit coupling Fermi sheets at 295 K, with their orbits in a magnetic field, in our DFT code (5 atoms): 94 s on 16 vCPUs (AMD EPYC)."]}